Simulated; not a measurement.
{"formula": "Li2TlAsBr6", "space_group": "R-3", "property": "refractive index and optical absorption", "method": {"name": "r²SCAN with spin–orbit coupling, by independent particles, with the shift that would give HSE06's gap without the coupling, and without excitons, local fields or phonons", "program": "dft", "known_error": "In our tests it missed 15 measured gaps of compounds of Tl, Pb or Bi by 0.4 eV on average, mostly too low, and eight refractive indices were 4% too high."}, "notes": ["Each transition is smeared by 0.1 eV, which limits how well an onset is placed.", "In our tests on five halides of Tl or Pb, HSE06's gap with the coupling was 0.4 to 1.0 eV narrower than the measured one.", "The remaining notes are on the crystal's structure and ground state.", "Without spin–orbit coupling, the gap in r²SCAN+rVV10 of a halide of Tl or Pb is typically about 10% too narrow.", "With spin–orbit coupling a gap in r²SCAN+rVV10 is usually too narrow, so it needn't be nearer the real one than the gap without."], "structure": {"cell": {"a": 6.706, "c": 23.066}, "sites": [["Li", "6c", 0, 0, 0.1683], ["Tl", "3a", 0, 0, 0], ["As", "3b", 0, 0, 0.5], ["Br", "18f", 0.0067, 0.3279, 0.4342]], "relaxed_in": "r²SCAN+rVV10", "starting_structure": "a calculated one from the Alexandria database"}, "values": {"refractive_index_at_long_wavelengths": 2.19, "electronic_permittivity": 4.78, "refractive_index_at_589_nm": 2.35, "refractive_index_at_589_nm_by_polarisation": {"across c": 2.34, "along c": 2.39}, "birefringence_at_long_wavelengths": 0.046, "birefringence_at_589_nm": 0.055, "abbe_number": 7.9, "onset_of_direct_absorption_at_1_per_μm_eV": 2.82, "onset_above_band_gap_eV": 0.08, "onset_of_direct_absorption_at_10_per_μm_eV": 3.3, "direct_absorption_at_589_nm_per_μm": 0, "efficiency_of_an_ideal_solar_cell_0.5_μm_thick_by_direct_absorption_percent": 6.7}, "ground_state": {"method": "r²SCAN+rVV10", "program": "dft", "energy_above_hull_meV_per_atom": 38, "magnetic_order": "none"}, "notes_on_the_results": {"notes": ["Every transition is moved up by 0.43 eV, which without the coupling would make the least direct gap 3.08 eV, as in HSE06. The coupling narrows r²SCAN's least direct gap by 0.33 eV, to 2.32 eV, which the shift makes 2.75 eV. It narrows r²SCAN's band gap by 0.23 eV, and the same change turns the 2.96 eV in HSE06 into 2.73 eV.", "The polarisations' onsets lie close together: their spread, from where one reaches 1 per μm to where all do, is 0.06 eV.", "Up to 10 eV, the mean ε₂, smoothed by 0.1 eV, has peaks of 6.3 at 4.1 eV, 6.8 at 5.0 eV and 2.6 at 6.9 eV.", "Sunlight (AM1.5G) offers 3.7 mA/cm² above the band gap of 2.73 eV, of which a film 500 nm thick on a mirror, with no reflection at its front, absorbs 3.0. With only the radiative loss of a perfect absorber with that gap, a film's efficiency would be 6.7%.", "Without the coupling, by the same functional and shift, absorption would reach 1 per μm at 3.08 eV, which is 0.12 eV above its band gap of 2.96 eV; the index at 589 nm would be 2.32; the Abbe number would be 9.1; a film's efficiency would be 3.4%."]}, "run_times": {"this_property": ["r²SCAN single point, 2 runs (10 atoms): 7 s (36 k-points) and 32 s (196 k-points) on 4 vCPUs (Intel Xeon).", "r²SCAN single point with band energies, 2 runs (10 atoms, 36 k-points): 12 s (bands at 25 k-points) and 33 s (bands at 51 k-points) on 4 vCPUs (Intel Xeon).", "HSE06 single point (10 atoms, 36 k-points): 10 s on 16 vCPUs (Intel Xeon).", "r²SCAN+SOC single point with band energies (10 atoms, 36 k-points, with a search for the band edges over many further k-points): 9 s on 16 vCPUs (Intel Xeon).", "r²SCAN+SOC single point with independent-particle optics (10 atoms, 81 k-points, 2,187-point k-mesh for the optics, 182 bands): 7.3 min on 16 vCPUs (Intel Xeon).", "r²SCAN single point with independent-particle optics (10 atoms, 81 k-points, 2,187-point k-mesh for the optics, 91 bands): 50 s on 16 vCPUs (Intel Xeon).", "r²SCAN single point with independent-particle optics (10 atoms, 81 k-points, 91 bands, k·p interpolation between the k-points): 48 s on 4 vCPUs (Intel Xeon).", "Together these used 2.4 vCPU-hours."]}}